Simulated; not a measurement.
{"formula": "Ba2SrTi3O9", "space_group": "Cmm2", "property": "surface energy and band edges", "of": {"face": "(0 0 1)", "terminations": ["0.5 Sr (out of Ba2Sr), with 6 O at 1.89 Å beneath it as cut", "Ba2Sr0.5 (out of Ba2Sr), with 3 O at 0.13 Å beneath it as cut"]}, "method": {"name": "r²SCAN on a slab", "program": "dft"}, "notes": ["The cut shares one plane's atoms unevenly between the two sides, and a face that ends in a whole plane can have very different values.", "The cut breaks 17.1 Ba–O (2.78 to 2.79 Å), 12.8 Sr–O (2.71 to 2.90 Å) and 6.4 Ti–O (2.20 Å) bonds per nm², for the two new faces together.", "The slab's two sides differ, so its energy and stress are their means, and any pair of numbers is in the order of the terminations.", "The slab is bare and stoichiometric. A learned potential (PET-OMat) chose its cut and starting positions, from which r²SCAN relaxed it, with its middle held.", "The remaining notes are on the crystal's structure and ground state.", "The gap in r²SCAN is typically 20 to 30% too narrow, by our tests."], "caution": "Some of these results are doubtful; see the notes after them.", "structure": {"cell": {"a": 5.593, "b": 16.755, "c": 4.038}, "sites": [["Ba", "4e", 0, 0.333, 0], ["Sr", "2a", 0, 0, 0.0118], ["Ti", "2b", 0, 0.5, 0.5161], ["Ti", "4e", 0, 0.1647, 0.5159], ["O", "2b", 0, 0.5, 0.971], ["O", "4c", 0.25, 0.25, 0.4844], ["O", "4e", 0, 0.1629, 0.9717], ["O", "8f", 0.2469, 0.0817, 0.4788]], "relaxed_in": "r²SCAN", "starting_structure": "a calculated one from the Materials Project", "slab": {"atoms": 150, "thickness_A": 20.2, "surface_cell": {"a": 8.83, "b": 11.19, "gamma": 108.5}}}, "values": {"mean_surface_energy_J_per_m2": null, "ionisation_energy_eV": null, "electron_affinity_eV": null}, "ground_state": {"method": "r²SCAN", "program": "dft", "energy_above_hull_meV_per_atom": 6, "magnetic_order": "none"}, "notes_on_the_results": {"notes": ["More than 3.5 Å below the face, neighbouring atoms move 0.5 Å against each other as the slab relaxes, so it may no longer be a piece of this crystal. So its figures are unreliable, and none is given as a value."], "on_the_method": {"known_error": "None applies, since it gives no value."}}, "run_times": {"this_property": ["The learned potential PET-OMat, first guess at the structure, which DFT may not use (15 atoms): 12 s on 4 vCPUs (Intel Xeon).", "The learned potential PET-OMat, screening and relaxations of candidate slabs, 4 runs (at most 128 atoms): from 81 s (1 face) to 10 min (13 faces) on 16 vCPUs (AMD EPYC), summing to 18 min.", "r²SCAN relaxation in a fixed cell, 6 runs (cell with vacuum): from 39 s (60 atoms, 4 k-points, 8 steps) to 2.3 min (150 atoms, 4 k-points, 9 steps) on 16 vCPUs (AMD EPYC), summing to 6.5 min.", "r²SCAN single point, 8 runs (cell with vacuum): from 18 s (60 atoms, 4 k-points) to 85 s (150 atoms, 6 k-points) on 16 vCPUs (AMD EPYC), summing to 5.6 min.", "r²SCAN single point, 4 runs: from 23 s (30 atoms, 36 k-points) to 54 s (60 atoms, 6 k-points, cell with vacuum) on 4 vCPUs (AMD EPYC), summing to 2.2 min.", "r²SCAN single point with band energies, 3 runs (cell with vacuum): from 84 s (90 atoms, 9 k-points, bands at 16 k-points) to 3.4 min (150 atoms, 6 k-points, bands at 17 k-points) on 16 vCPUs (AMD EPYC), summing to 6.6 min.", "r²SCAN single point with band energies, 2 runs (15 atoms, bands at 1 k-point): 10 s (40 k-points) and 13 s (48 k-points) on 4 vCPUs (AMD EPYC).", "HSE06 single point with band energies (15 atoms, 48 k-points, bands at 9 k-points): 30 s on 16 vCPUs (AMD EPYC).", "HSE06 single point, 2 runs (60 atoms, cell with vacuum): 65 s (6 k-points) and 89 s (4 k-points) on 16 vCPUs (AMD EPYC).", "Together these used 11 vCPU-hours.", "These runs were for 3 cuts of its faces together."]}}